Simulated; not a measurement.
{"formula": "IrAsO4", "space_group": "I4_1md", "property": "orbital make-up of the electronic states", "method": {"name": "r²SCAN, with Löwdin's projections of the states", "program": "our DFT code", "known_error": "In our tests on 61 crystals, our DFT code and VASP agreed within 0.05 eV on a centre and 1 point on a share nine times in ten, but another choice of orbitals often changes a share by 10 to 60% of itself, and typically moves a centre by 0.1 eV, or by 0.3 for an early metal's d and 0.7 for a metal's p."}, "notes": ["Our DFT code projects the states on free atoms' orbitals, made orthogonal by Löwdin's method, and our own script averages over energy, so counts and shares are approximate.", "A shell's centre is the mean energy of the middle 80% of its filled states, over all its element's atoms, and its marks are the means around their 10% and 90% points. Its count includes its share of the bonds, so a formally empty shell has one too.", "What a shell has below the lowest energy that is counted, as in the 2s bands of N, O and F, is left out, so its count can be short.", "Energies are from the Fermi level, and states are counted down to −12 eV, or −17 for As 4s. A shell may have gaps between its marks, so its centre is a mean and needn't be a level. Weight in a distant band can pull a mark far out, and the centre too.", "Densities of states are of both spins, and are converged to about 5%, except beside narrow peaks and in dips. Those at the Fermi level are averaged over about 0.1 eV, so beside a steep edge they take in its tail.", "The rest of the states lies in shells that aren't named, such as most elements' outer s, or in no orbital, as between the atoms. Most metals' empty p shells aren't projected on, so their neighbours' counts and shares take in part of that weight.", "These states are calculated without spin–orbit coupling, which would split Ir 5d."], "values": {"filled_shells": {"Ir 5d": {"electrons_per_atom": 6.9, "centre_eV": -3.16, "lower_mark_eV": -8.1, "upper_mark_eV": -0.4}, "As 4s": {"electrons_per_atom": 0.9, "centre_eV": -11.23, "lower_mark_eV": -13.6, "upper_mark_eV": -2.4}, "As 4p": {"electrons_per_atom": 1.2, "centre_eV": -8.2, "lower_mark_eV": -9.7, "upper_mark_eV": -4.2}, "O 2p": {"electrons_per_atom": 4.8, "centre_eV": -5.78, "lower_mark_eV": -9.0, "upper_mark_eV": -2.8}}, "states_at_the_fermi_level_per_eV_per_atom": 0.28, "mean_states_per_eV_per_atom_in_ranges_from_the_fermi_level": {"−1.5 to 0 eV": 0.36, "−0.3 to 0 eV": 0.57, "0 to 0.3 eV": 0.082, "0 to 1.5 eV": 0.12}, "shares_at_the_fermi_level_percent": {"Ir 5d": 59, "O 2p": 35, "As 4s": 2, "As 4p": 1, "the rest": 2}, "states_at_the_fermi_level_per_eV_per_atom_of_its_element": {"Ir 5d": 0.98, "As 4s": 0.041, "As 4p": 0.018, "O 2p": 0.14}}, "structure": {"cell": {"a": 6.388, "c": 6.035}, "sites": [["Ir", "4a", 0, 0, 0], ["As", "4a", 0, 0, 0.4902], ["O", "8b", 0, 0.1872, 0.2608], ["O", "8b", 0, 0.1906, 0.7271]], "relaxed_in": "r²SCAN", "starting_structure": "a calculated one from the Alexandria database"}, "ground_state": {"method": "r²SCAN", "program": "our DFT code", "energy_above_hull_meV_per_atom": 100, "magnetic_order": "none"}, "notes_on_the_results": {"notes": ["Within 1.5 eV of the Fermi level the density of states, per eV and atom and averaged over about 0.1 eV, is highest (0.73) at −0.10 eV. It stays above half of that from −0.23 to −0.03 eV. Within 1.5 eV of the Fermi level it is lowest (0.055) at +0.25 eV.", "The remaining notes are on the crystal's structure and ground state.", "Spin–orbit coupling takes the ground state's density of states at the Fermi level from 0.28 to 0.18 per eV per atom."]}, "run_times": {"this_property": ["Our DFT code, r²SCAN single point with density of states (12 atoms, 8×8×8 k-mesh, 15×15×15 k-mesh for the density of states): 27 s on 16 vCPUs (AMD EPYC)."]}}